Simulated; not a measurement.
{"formula": "ZrCl4", "space_group": "P2/c", "property": "Seebeck coefficient against doping and temperature", "of": {"carriers": "holes"}, "method": {"name": "Boltzmann equation at a constant relaxation time, on r²SCAN's bands with spin–orbit coupling and without rVV10", "program": "The DFT code and BoltzTraP2 26.3.1", "known_error": "In our only tests with gaps over 1 eV in r²SCAN, on three oxides and TiCoSb, whose gaps reach 2.2 eV, it fell short of all 14 measured coefficients, typically by a third."}, "notes": ["BoltzTraP2 interpolated the bands from 142 k-points that symmetry leaves distinct, and misses further points near the edges by about 2 meV.", "Each mass is that of one parabolic band with as many holes and the same conductivity or Seebeck coefficient.", "While one sign of carrier conducts, the coefficient depends on how the relaxation time changes with energy, and not on its length. The second set of values has scattering in proportion to the density of states, which in doped crystals missed measurements by more, nearly always falling short, and sometimes had the wrong sign.", "Doping only moves the Fermi level in the static crystal's bands, which is crude at 10²¹ per cm³. Phonon drag and polarons are left out, and whether the crystal can be so doped or so heated isn't calculated.", "The remaining notes are on the crystal's structure and ground state.", "The gap of a halide in r²SCAN+rVV10 is typically 25 to 35% too narrow, by our tests."], "caution": "Some of these results are doubtful; see the notes after them.", "structure": {"cell": {"a": 6.307, "b": 7.341, "c": 6.214, "beta": 109.05}, "sites": [["Zr", "2e", 0, 0.1672, 0.25], ["Cl", "4g", 0.2306, 0.1093, 0.9973], ["Cl", "4g", 0.2572, 0.3684, 0.4852]], "relaxed_in": "r²SCAN+rVV10", "starting_structure": "a measured one from the Crystallography Open Database"}, "values": {"net_doping_per_cm3": [1e+18, 1e+19, 1e+20, 1e+21], "seebeck_coefficient_microvolt_per_K": {"300 K": [704, 506, 310, 130], "600 K": [782, 583, 386, 192], "900 K": [823, 625, 427, 230]}, "seebeck_coefficient_with_scattering_by_density_of_states_microvolt_per_K": {"300 K": [638, 440, 246, 79], "600 K": [728, 530, 332, 142], "900 K": [779, 580, 382, 188]}, "seebeck_coefficient_by_axis_microvolt_per_K": {"best conducting": {"300 K": [701, 503, 307, 124], "600 K": [782, 584, 386, 192], "900 K": [819, 621, 422, 225]}, "second": {"300 K": [705, 507, 311, 134], "600 K": [773, 575, 377, 182], "900 K": [811, 613, 415, 217]}, "third": {"300 K": [731, 533, 338, 177], "600 K": [882, 684, 487, 299], "900 K": [939, 741, 543, 346]}}, "conductivity_over_relaxation_time_1e18_per_ohm_m_s": {"300 K": [0.01, 0.1, 1.0, 8.7], "600 K": [0.0069, 0.069, 0.68, 6.1], "900 K": [0.0049, 0.049, 0.49, 4.5]}, "conductivity_over_relaxation_time_by_axis_1e18_per_ohm_m_s": {"best conducting": {"300 K": [0.015, 0.15, 1.5, 13], "600 K": [0.01, 0.1, 1.0, 9.0], "900 K": [0.0071, 0.071, 0.71, 6.5]}, "second": {"300 K": [0.015, 0.15, 1.4, 13], "600 K": [0.0099, 0.098, 0.97, 8.6], "900 K": [0.0067, 0.067, 0.66, 6.0]}, "third": {"300 K": [0.00068, 0.0068, 0.068, 0.64], "600 K": [0.00077, 0.0077, 0.077, 0.8], "900 K": [0.00093, 0.0093, 0.093, 0.95]}}, "fermi_level_below_the_valence_band_top_eV": {"300 K": [-0.15, -0.09, -0.03, 0.05], "600 K": [-0.36, -0.24, -0.12, 0.01], "900 K": [-0.6, -0.42, -0.24, -0.05]}, "conductivity_mass_in_electron_masses": {"300 K": [2.8, 2.8, 2.8, 3.2], "600 K": [4.1, 4.1, 4.1, 4.6], "900 K": [5.7, 5.7, 5.8, 6.3]}, "seebeck_mass_in_electron_masses": {"300 K": [5.1, 5.1, 5.1, 5.0], "600 K": [4.7, 4.7, 4.6, 4.5], "900 K": [4.3, 4.3, 4.3, 4.1]}, "highest_power_factor_over_relaxation_time_1e10_W_per_m_K2_s": {"300 K": 15, "600 K": 23, "900 K": 24}, "doping_at_that_power_factor_per_cm3": {"300 K": 6e+20, "600 K": 1e+21, "900 K": 1e+21}, "seebeck_coefficient_at_that_power_factor_microvolt_per_K": {"300 K": 163, "600 K": 192, "900 K": 230}, "gap_of_these_bands_eV": 3.92}, "ground_state": {"method": "r²SCAN+rVV10", "program": "dft", "energy_above_hull_meV_per_atom": 0, "magnetic_order": "none"}, "notes_on_the_results": {"notes": ["The bands have a gap of 3.92 eV, against a gap of 3.93 eV without spin–orbit coupling.", "Within 0.3 eV of their top, the valence bands have maxima at Γ (one valley), at the zone-boundary point k = (0.5, 0, −0.5) (one valley, 0.03 eV lower), at a point near k = (0.35, 0.31, −0.33) (4 valleys, 0.21 eV lower) and at the zone-boundary point k = (0.5, 0.5, 0) (one valley, 0.27 eV lower). Here k is in the reciprocal axes of the conventional cell. Valleys with a barrier of under 15 meV between them count as one.", "The values without an axis are for grains of all orientations side by side. In so low a symmetry the axes are the conductivity's principal ones, which are found anew at each doping and temperature. It can conduct under 5% as well along the third as it does at best, so the coefficient there is of little use.", "The highest power factor is sought among the dopings of 10¹⁷ to 10²¹ per cm³ that give the coefficient the carriers' own sign, and leave the Fermi level within 0.5 eV of the gap. At 600 and 900 K it is still rising at one of those limits."]}, "run_times": {"this_property": ["r²SCAN single point, 2 runs (10 atoms): 7 s (45 k-points) and 11 s (144 k-points) on 4 vCPUs (AMD EPYC).", "r²SCAN single point with band energies (10 atoms, 45 k-points, bands at 86 k-points): 8 s on 16 vCPUs (Intel Xeon).", "r²SCAN single point with band energies, 3 runs (10 atoms, 45 k-points): from 7 s (bands at 10 k-points) to 11 s (bands at 26 k-points) on 4 vCPUs (AMD EPYC), summing to 28 s.", "r²SCAN+SOC single point with band energies, 2 runs (10 atoms, 45 k-points): 28 s (bands at 124 k-points) and 50 s (bands at 50 k-points) on 16 vCPUs.", "BoltzTraP2, band interpolation and Boltzmann transport (10 atoms, 18 bands, 142 irreducible k-points): 6 s on 4 vCPUs (Intel Xeon).", "BoltzTraP2, band interpolation and search for valleys (10 atoms, 18 bands, 142 irreducible k-points): 3 s on 4 vCPUs (AMD EPYC).", "Together these used 27 vCPU-minutes."]}}